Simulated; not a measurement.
{"formula": "Hf2CuGa3", "space_group": "R-3m", "property": "Bader charges", "method": {"name": "r²SCAN, with Bader's analysis of the density", "program": "our DFT code", "known_error": "In our tests on over 100 crystals, our DFT code's and VASP's mean charges of an element differed by 0.01 e in the median, and by about 0.3 e at most, in perchlorates, where our DFT code's match a calculation with all the electrons."}, "notes": ["A Bader charge is not an oxidation state: in a salt it's usually smaller, and in an alloy it also counts how the atoms share the space.", "Our own script averages the atoms' charges, and gives any maximum of the density on a bond between two like atoms of a non-metal or metalloid to those atoms.", "Electrons between the atoms, as in an electride, count as an atom's unless the density has a maximum there.", "The values leave out spin–orbit coupling."], "structure": {"cell": {"a": 5.194, "c": 12.318}, "sites": [["Hf", "6c", 0, 0, 0.3747], ["Cu", "3a", 0, 0, 0], ["Ga", "9d", 0.5, 0, 0.5]], "relaxed_in": "r²SCAN", "starting_structure": "a guess, made by putting other elements into another crystal's structure, and relaxing or resizing it with learned potentials"}, "values": {"mean_charges_e": {"Hf": 1.14, "Cu": -0.62, "Ga": -0.55}, "mean_basin_volumes_Å3": {"Hf": 16.1, "Cu": 14.6, "Ga": 16.4}}, "ground_state": {"method": "r²SCAN", "program": "our DFT code", "energy_above_hull_meV_per_atom": 40, "magnetic_order": "none"}, "notes_on_the_results": {"notes": ["The remaining notes are on the crystal's structure and ground state.", "The crystal lies 40 meV per atom above another structure of this formula, one from the Materials Project in space group Cm."]}, "run_times": {"this_property": ["Our DFT code, r²SCAN single point with Bader charges (6 atoms, 1,024 k-points): 43 s on 4 vCPUs (Intel Xeon)."]}}